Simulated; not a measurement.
{"formula": "BaP2S6", "space_group": "C2/c", "property": "spin–orbit splittings at the band edges", "method": {"name": "r²SCAN with spin–orbit coupling", "program": "dft", "known_error": "In our tests on 11 semiconductors with no atom heavier than tellurium, r²SCAN's split-off energies were typically 5% under the measured ones (in Carrier and Wei, arXiv:cond-mat/0403409), while its gaps are usually too narrow, and its spin splittings have had only one test against measurement (Sakano et al., arXiv:1205.3005)."}, "notes": ["The bands, and so the gap, were made self-consistent with spin–orbit coupling, with no atom moved.", "The crystal has an inversion, which with time reversal keeps every level twofold, so no band's spins are split.", "Coordinates of k are in the reciprocal axes of the conventional cell.", "The remaining notes are on the crystal's structure and ground state.", "The gap in r²SCAN+rVV10 is typically 20 to 30% too narrow, by our tests."], "structure": {"cell": {"a": 12.05, "b": 13.77, "c": 5.678, "beta": 99.83}, "sites": [["Ba", "4e", 0, 0.1369, 0.25], ["P", "8f", 0.2044, 0.4257, 0.1773], ["S", "8f", 0.1262, 0.0804, 0.7825], ["S", "8f", 0.1239, 0.3123, 0.0284], ["S", "8f", 0.1455, 0.4405, 0.506]], "relaxed_in": "r²SCAN+rVV10", "starting_structure": "a calculated one from the Alexandria database"}, "values": {"r²SCAN_gap_without_the_coupling_eV": 2.4, "r²SCAN_gap_with_the_coupling_eV": 2.4, "valence_top_at": "Γ", "conduction_bottom_at": "near k = (0.5, 0, 0.42)", "valence_spin_splitting_meV": 0, "valence_spin_splitting_coefficient_α_eV_Å": 0, "conduction_spin_splitting_meV": 0, "conduction_spin_splitting_coefficient_α_eV_Å": 0}, "ground_state": {"method": "r²SCAN+rVV10", "program": "dft", "energy_above_hull_meV_per_atom": 82, "magnetic_order": "none"}, "notes_on_the_results": {"notes": ["Without the coupling, neither edge is a threefold level that lies clear of the other bands, so no split-off energy is given."]}, "run_times": {"this_property": ["r²SCAN single point (18 atoms, 24 k-points): 12 s on 4 vCPUs (AMD EPYC).", "r²SCAN single point (18 atoms, 90 k-points): 7 s on 16 vCPUs (AMD EPYC).", "r²SCAN single point with band energies, 3 runs (18 atoms, 24 k-points): from 8 s (bands at 34 k-points) to 13 s (bands at 79 k-points) on 16 vCPUs (AMD EPYC), summing to 32 s.", "r²SCAN+SOC single point with band energies (18 atoms, 24 k-points, with a search for the band edges over many further k-points): 16 s on 16 vCPUs (AMD EPYC).", "Together these used 15 vCPU-minutes."]}}